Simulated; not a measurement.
{"formula": "Cr7C3", "space_group": "Pnma", "property": "a calculation that gave no result", "of": {"calculation": "a slab", "settings": {"faces": 3, "most_electrons": 2100, "hybrid_electrons": 1200, "states": true, "thickness": 12, "hybrid": false}, "face": "(0 1 0)", "cut": "2 of 2"}, "method": {"name": "a slab, for the crystal as relaxed in r²SCAN", "program": "dft"}, "notes": ["The remaining notes are on the crystal's structure and ground state.", "r²SCAN puts the magnetic metals Cr, Fe and Co too low in energy beside many of their compounds, so one that has been made can seem unstable, most of all where that element is among its competing phases.", "r²SCAN can give a metal moments that are too large, or that the real one lacks, and can choose the wrong order."], "structure": {"cell": {"a": 4.501, "b": 6.944, "c": 11.961}, "sites": [["Cr", "4c", 0.0566, 0.25, 0.1235], ["Cr", "4c", 0.2561, 0.25, 0.7027], ["Cr", "4c", 0.2704, 0.25, 0.9141], ["Cr", "8d", 0.0485, 0.0642, 0.3103], ["Cr", "8d", 0.2527, 0.0665, 0.5171], ["C", "4c", 0.4584, 0.25, 0.063], ["C", "8d", 0.035, 0.0319, 0.8486]], "relaxed_in": "r²SCAN", "starting_structure": "a measured one from the Crystallography Open Database"}, "ground_state": {"method": "r²SCAN", "program": "dft", "energy_above_hull_meV_per_atom": 77, "magnetic_order": "antiferromagnetic"}, "notes_on_the_results": {"notes": ["The slab of (0 1 0) gave no values. A run needed more time or memory than it was given."]}, "run_times": {"this_calculation": ["The learned potential PET-OMat, first guess at the structure, which DFT may not use (40 atoms): 13 s on 4 vCPUs (AMD EPYC).", "The learned potential PET-OMat, screening and relaxations of candidate slabs, 6 runs: from 14 s (at most 96 atoms) to 5.1 min (at most 127 atoms, 7 faces) on 16 vCPUs (AMD EPYC), summing to 14 min.", "r²SCAN relaxation in a fixed cell, with its SCF unconverged, 2 runs (120 atoms, 24 k-points, spin-polarised, cell with vacuum): 2.4 to 4.3 h each on 32 vCPUs (AMD EPYC).", "r²SCAN relaxation in a fixed cell, with its SCF unconverged, 5 runs (spin-polarised, cell with vacuum): from 28 min (40 atoms, 48 k-points) to 4.4 h (80 atoms, 32 k-points) on 16 vCPUs (AMD EPYC), summing to 14 h.", "r²SCAN relaxation in a fixed cell, out of memory, 3 runs (spin-polarised, cell with vacuum): from 9 s (120 atoms, 24 k-points) to 11 s (80 atoms, 32 k-points) on 32 vCPUs (AMD EPYC), summing to 29 s.", "r²SCAN relaxation in a fixed cell (40 atoms, 48 k-points, spin-polarised, cell with vacuum, 12 steps): 3.3 h on 32 vCPUs (AMD EPYC).", "r²SCAN single point, 2 runs (40 atoms, spin-polarised): 4.6 min (96 k-points, cell with vacuum) and 17 min (576 k-points) on 16 vCPUs (AMD EPYC).", "Together these used 556 vCPU-hours."]}}